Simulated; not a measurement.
{"fragment": "SiH3Cl", "formula": "SiH3Cl", "covered_by": "CO*, 6 in the cell, or 6.2 a nm²", "face": "CsCl-type RuSi(110)", "about": "Part of a network of reactions for the thermal atomic layer deposition of RuSi on itself. The slab was cut from the crystal at rev-vdW-DF2's lattice (a = 2.931 Å), and is 6.3 Å thick, with its lowest 50% of atoms held and Ru and Si outermost. In rev-vdW-DF2 it had the lowest surface energy of 8 endings of 5 low-index faces that aren't polar, each in its smallest cell, at chemical potentials midway between those of the film's equilibria with its two neighbouring solids. In rev-vdW-DF2's tests of this slab with Cl, CO and an adatom, a finer k-mesh than the energies' moved an energy of adsorption by up to 0.03 eV (1.5%), a wider cell (where the site was the same) by 0.02 eV (1.1%), and more held layers by 0.04 eV (2.2%), where the percentages are of those energies' mean size. The film is taken to be this form of the crystal, though it may grow in another, or be amorphous.", "method": "Plane-wave PAW DFT in our DFT code. rev-vdW-DF2 made the structures and vibrations, from starts that learned potentials proposed, and r²SCAN+rVV10, optB88-vdW and RPBE are single points on those structures. optB88-vdW is close kin to rev-vdW-DF2, so their agreement shows little. RPBE has no dispersion, so it binds large fragments too weakly, to the slab and to each other. A star marks what is adsorbed. Energies are electronic, with no zero-point energy unless they say so. PET-MAD ran with D3 dispersion. The slab is Ru32Si32, with its lowest 32 atoms held, in a cell of 0.97 nm² by 25 Å, with a dipole correction. Its k-mesh is 2×2 shifted for structures and 3×3 for energies, which are extrapolated from a Gaussian smearing of 0.2 eV. Each energy had a search for lower electronic states. rev-vdW-DF2's also tested for a magnet, and the other methods have spin only where it found one. In a bond or a structure the slab's atoms are marked (s) and the layer's (l), and z is from the slab's highest atom under the layer alone. Atoms count as bonded within 1.22 times the sum of their covalent radii plus 0.1 Å, and hollows of different stacking aren't told apart. Wavenumbers are with the slab held still, so by the reduced mass the stretch of a bond to one of its atoms is too low, by up to about half where that atom is much the lighter. The layer is held still too, so the stretch of a heavy atom's bond to one of its light atoms can be several times too low. The layer's copies are spectators, and whatever the equation names is added to them. Every structure has that same count, which stay whole on the slab but are arranged anew, and its energy is taken against the layer alone, as its own search arranged it, which needn't be the lowest way. What is added can squeeze the spectators into the rest of a small cell, which can cost more than on a wide face at this coverage. Only a metal atom that is added, bare or in a complex, may bond to spectators, and not if one of its ligands is their like. Any other bond to one counts as another species, and so as another step. Whether such a layer would form, or last at a process's temperature, isn't tested here.", "the_layer_alone_in_rev-vdW-DF2": {"copies_by_their_bonds": {"C to 1 Ru": 6}}, "known_errors": ["Against 9 binding energies of H, O and small molecules on Ru, Rh and Ir, derived from measurements, the mean absolute error was 0.33 eV (29% of the mean size) in rev-vdW-DF2, 0.49 (43%) in r²SCAN+rVV10, 0.33 (29%) in optB88-vdW and 0.29 (25%) in RPBE. In rev-vdW-DF2, all of them were too strong. RPBE's error is mostly that of NH₃ and two alkanes, which it binds too weakly or not at all. In rev-vdW-DF2, 7 differences between them of over 0.2 eV (0.61 on average) were 25% off, and 100% had the right sign. So rev-vdW-DF2 missed our pass mark (0.2 eV and 25%, with differences under 50% off and 85% right in sign). Trends between faces are barely tested. No measured case had a halogen, a precursor or a large ligand, or was on Mo or a compound.", "That check is of clean faces. Among spectators only two values were checked, water's binding among O on Ru and CO's barrier to burning among O on Rh (with 0.44 of a layer, against the measured 0.5), and the mean absolute error was 0.18 eV (20% of the mean size) in rev-vdW-DF2, 0.33 (37%) in r²SCAN+rVV10, 0.18 (21%) in optB88-vdW and 0.27 (30%) in RPBE. These are too few for a pass.", "A lower arrangement may exist. A fragment that is no step's reactant has seldom had such a start.", "Of 161 random states and tops on covered faces, a search twice as long from another seed found one lower by over 0.1 eV for 29 (18%), by 1.12 eV at most, and only a higher one for 25. It found one for 1 of the 2 that had none.", "In 14 random cases with no spin in the narrower cells, VASP's r²SCAN+rVV10 gave the saddles' heights over their two ends within 0.008 eV of this program's on average (1.0% of their mean size), and 0.04 eV at worst."], "search": "The learned potential PET-MAD relaxed 56 starts, and then 32 changes to the lowest. The starts brought the free molecule down onto the layer or into a hole in it, or took its poses from the clean face, so a lower form may lie behind a barrier. Some were set aside, as it broke up (11 starts). Another learned potential relaxed the lowest again. DFT relaxed 3 of the proposed structures.", "reaction": "SiH3Cl(g) → SiH3Cl*", "its_energy_eV": {"covered": {"rev-vdW-DF2": -1.06, "r²SCAN+rVV10": -1.27, "optB88-vdW": -0.9, "RPBE": 0.12, "range": "1.39 eV, 166% of their mean size (0.37 eV without RPBE)", "signs": "differ, but only by RPBE's"}, "clean": {"rev-vdW-DF2": -1.68, "r²SCAN+rVV10": -1.9, "optB88-vdW": -1.5, "RPBE": -0.93}}, "rise_from_the_clean_face_eV": {"rev-vdW-DF2": 0.63, "r²SCAN+rVV10": 0.62, "optB88-vdW": 0.6, "RPBE": 1.05, "range": "0.45 eV, 62% of their mean size (0.03 eV without RPBE)", "signs": "agree"}, "entrance": "PET-MAD pressed the molecule through the layer onto the slab and lifted it off in several ways, and DFT relaxed only the highest point of the lowest one or two, with the height of its centre held and springs that keep its bonds from stretching far, which can raise it. A point whose layer then moved by over 0.8 Å is passed over, so the easiest way in may be lower. It lay 4.4 Å from the slab, and at -0.18 eV against the free molecule in rev-vdW-DF2. So no clear barrier over the gas was seen, but the potential may hide one further in. The layer moved by up to 0.5 Å in that relaxation, so a point further in may lie higher.", "in_rev-vdW-DF2": {"bonded": "Si to 2 Ru and 1 Si; H to 1 Ru (×2)", "bonded_on_the_clean_face": "Si to 2 Ru; H to 1 Ru (×2)", "bonds_to_the_slab_Å": {"Si1–Ru(s)": [2.46, 2.47], "Si1–Si(s)": [2.92], "H2–Ru(s)": [1.71], "H4–Ru(s)": [1.7]}, "own_bonds_Å": {"Si1–H2": 1.72, "Si1–H3": 1.49, "Si1–H4": 1.74, "Si1–Cl5": 2.08}, "bader_charge_e": 0.03, "bader_charges_e": {"Si1": 2.16, "H2": -0.4, "H3": -0.63, "H4": -0.38, "Cl5": -0.72}, "work_function_eV": {"the_layer_alone": 5.67, "with_it": 5.55}, "wavenumbers_cm-1": "67 75 149 209 277 348 397 505 689 790 1056 1124 1660 1697 2164", "to_the_nearest_spectators_Å": ["H2–C(l) 2.65", "H4–C(l) 2.65", "H3–O(l) 3.01"], "structure_Å": "Si1 0.00 0.00 1.93; H2 0.87 1.45 1.59; H3 -1.01 0.68 2.79; H4 -0.77 -1.52 1.60; Cl5 1.31 -0.88 3.29; Si(s) -1.65 1.16 -0.17; Ru(s) 1.01 1.04 -0.06; Ru(s) -0.83 -1.18 -0.06; C(l) 2.66 3.38 1.87; C(l) -2.46 -3.54 1.88; O(l) -3.98 1.09 3.02"}, "doubts": ["Some of these results are doubtful; see the notes after them."], "notes_on_the_results": {"doubts": ["On PET-MAD 11 of 56 starts of SiH3Cl* broke up, so it may split where it reaches the slab, as most of those starts put it in a ready hole in the layer. Its state is only the lowest that stayed whole.", "In rev-vdW-DF2 1 of 2 starts of SiH3Cl* on the clean face didn't stay as they were. The lowest of those became SiH2Cl* + H*, 0.56 eV above the given state, which may be short-lived.", "On PET-MAD 25 of 40 starts of SiH3Cl* on the clean face broke up, so it may split as it lands. Its state is only the lowest that stayed whole."]}, "run_times": ["a search for a fragment's layers with the learned potential PET-MAD (92 atoms): 1,372 s on 16 vCPUs (AMD EPYC).", "anneals by molecular dynamics, and relaxations with a learned potential, and not DFT (76 atoms): 104 s on one shared H100.", "relaxations with a learned potential, and not DFT, 2 runs (76 to 81 atoms): 1 to 3 s each on one shared H100.", "rev-vdW-DF2 relaxation of a slab in our DFT code, 8 runs (76 to 81 atoms): 76 to 265 s each on 16 vCPUs (AMD EPYC, Intel Xeon).", "rev-vdW-DF2 single point on a slab in our DFT code, with a search for lower electronic states, 7 runs (76 to 81 atoms): 21 to 269 s each on 16 vCPUs (AMD EPYC, Intel Xeon).", "a search for a fragment's poses with the learned potential PET-MAD (69 atoms): 256 s on 16 vCPUs (AMD EPYC).", "a search for a fragment's poses among spectators with the learned potential PET-MAD (81 atoms): 448 s on 16 vCPUs (AMD EPYC).", "r²SCAN+rVV10 single point on a slab in our DFT code, with a search for lower electronic states, 4 runs (76 to 81 atoms): 107 to 241 s each on 16 vCPUs (AMD EPYC, Intel Xeon).", "optB88-vdW single point on a slab in our DFT code, with a search for lower electronic states, 4 runs (76 to 81 atoms): 35 to 78 s each on 16 vCPUs (AMD EPYC, Intel Xeon).", "RPBE single point on a slab in our DFT code, with a search for lower electronic states, 4 runs (76 to 81 atoms): 28 to 74 s each on 16 vCPUs (AMD EPYC, Intel Xeon).", "rev-vdW-DF2 force constants of an adsorbate by finite differences in our DFT code (81 atoms): 788 s on 16 vCPUs (Intel Xeon).", "rev-vdW-DF2 relaxation with a molecule's height held in our DFT code, with the learned potential PET-MAD choosing the steps, 2 runs (81 atoms): 107 to 242 s each on 16 vCPUs (Intel Xeon)."]}